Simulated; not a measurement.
{"formula": "EuSiTeO6", "space_group": "P312", "property": "electric field gradients and quadrupole couplings", "method": {"name": "r²SCAN", "program": "dft", "known_error": "In our tests on 74 crystals, none a known magnet or with a U, 83 quadrupole couplings lay typically 10% from the measured ones, but small ones can be far off, and in four salts with nearly degenerate d orbitals Fe's Mössbauer splittings were mostly 1.6 to 3 times too large."}, "notes": ["The gradients are for atoms at rest. Vzz is the tensor's principal value of largest size. A coupling is the size of eQVzz/h, for the isotope's tabulated quadrupole moment Q (Stone, IAEA, INDC(NDS)-0833, 2021).", "Spin–orbit coupling is left out, which can move the gradients at and beside Eu and Te. In our tests it moved some heavy elements' by next to nothing, and Bi's in Bi₂Se₃ by over half.", "We haven't compared a gradient at Eu with measurement, so the known error doesn't cover it.", "The gradients are those of the magnetic state, whose order, uneven filling of the orbitals or slight distortion can give a site a gradient or an asymmetry that the structure's symmetry forbids. Where it makes a site's atoms differ, the largest is given. An NQR line leaves out the hyperfine field of that order, which would split it.", "The remaining notes are on the crystal's structure and ground state.", "r²SCAN can make the volume of a compound of divalent Eu 5% too small.", "r²SCAN can choose the wrong magnetic order in a metal."], "caution": "Some of these results are doubtful; see the notes after them.", "structure": {"cell": {"a": 4.983, "c": 5.33}, "sites": [["Eu", "1a", 0, 0, 0], ["Si", "1d", "1/3", "2/3", 0.5], ["Te", "1f", "2/3", "1/3", 0.5], ["O", "6l", 0.0219, 0.3916, 0.6961]], "relaxed_in": "r²SCAN", "starting_structure": "a calculated one from the Open Quantum Materials Database"}, "values": {"sites": {"Eu": {"Vzz_1e21_V_per_m2": -14.3, "asymmetry": 0.07, "isotope": "151Eu", "quadrupole_coupling_size_MHz": 313, "highest_NQR_line_MHz": 93.9}, "Si": {"Vzz_1e21_V_per_m2": 0.12, "asymmetry": 0.02}, "Te": {"Vzz_1e21_V_per_m2": 3.44, "asymmetry": 0.0}, "O": {"Vzz_1e21_V_per_m2": 9.68, "asymmetry": 0.72, "isotope": "17O", "quadrupole_coupling_size_MHz": 5.99, "highest_NQR_line_MHz": 1.66}}}, "ground_state": {"method": "r²SCAN", "program": "dft", "energy_above_hull_meV_per_atom": 100, "magnetic_order": "antiferromagnetic", "kind_of_order_is_decided_in_this_method": false}, "notes_on_the_results": {"notes": ["By Löwdin's projections, O's p orbital along the axis of Vzz holds 1.51 electrons, and the two across it 1.77 each on average. These counts move charge from anions to cations, so they compare only between sites with like neighbours, and to about 0.03 electron. In our tests such counts followed large changes of a gradient, but not always those of about 10%.", "At Eu, Si and Te, a coarser mesh of k-points may change the gradient by up to a quarter, or by 0.04 × 10²¹ V/m² where it is small.", "The remaining notes are on the crystal's structure and ground state.", "Going by its formulas, the lowest mixture of competing phases holds more trivalent Eu than the crystal does. r²SCAN binds that ion too weakly, and so puts the crystal too low against that mixture.", "The magnetic order is undecided, since the lowest states are too close to rank with confidence.", "r²SCAN puts europium's filled 4f states too high, which often closes a gap. In that functional the crystal's electrons nearly fill whole bands, so the real one may well be a semiconductor.", "Spin–orbit coupling takes the ground state's density of states at the Fermi level from 0.39 to 0.67 per eV per atom. So large a change may come from a sharp peak, and is then unreliable."]}, "run_times": {"this_property": ["r²SCAN single point with electric field gradients, 2 runs (18 atoms, spin-polarised): 85 s (400 k-points) and 3.8 min (810 k-points) on 16 vCPUs (Intel Xeon).", "r²SCAN single point (18 atoms, 500 k-points, spin-polarised): 3.0 min on 16 vCPUs (Intel Xeon).", "Together these used 2.2 vCPU-hours."]}}